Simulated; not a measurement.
{"formula": "CdBeSe2", "space_group": "Pna2_1", "property": "point defect", "of": {"defect": "Er on Cd's site"}, "method": {"name": "HSE06 supercell at one k-point, with the atoms held where r²SCAN left them after a search in PBEsol, and corrected for its size, with the 4f electrons of Er held in the core, as many as Er³⁺ has", "program": "VASP 6.6.1, with our DFT code for the band gap and the permittivities, and pydefect 0.10.1 for the correction", "known_error": "This sort of defect wasn't checked systematically, but donors' levels deeper than 0.1 eV were 0.3 eV from measured ones on average, and anion vacancies' 0.5 eV; any level at which the 4f shell of Er gains or loses an electron is missing, and so is any charge that needs one."}, "notes": ["Charges from +1 to −1 were calculated, in a supercell of 64 atoms whose images lie 12.4 Å apart. There, at one mean-value k-point, away from Γ, VASP relaxed 13 defect structures with PBEsol, and then, with r²SCAN, the best at each charge that the defect held. A relaxation stops, often at its first step in the second functional, once it is predicted to gain under 4 meV more in the first or 8 meV in the second, and that gain is counted. One that runs out of steps may have up to 50 meV left. The size correction (after Kumagai and Oba) uses a static permittivity of 9.0 to 9.7 by axis.", "The 4f electrons of Er are held in the core, so any band edge, level or trapping that they would bring is left out.", "Only the nearest neighbours are listed, so longer bonds may be left out.", "The remaining notes are on the crystal's structure and ground state.", "The gap in r²SCAN is typically 20 to 30% too narrow, by our tests."], "caution": "Some of these results are doubtful; see the notes after them.", "structure": {"cell": {"a": 6.785, "b": 8.032, "c": 6.525}, "sites": [["Cd", "4a", 0.0887, 0.1227, 0], ["Be", "4a", 0.0719, 0.6258, 0.0014], ["Se", "4a", 0.0534, 0.5982, 0.6575], ["Se", "4a", 0.109, 0.1518, 0.5961]], "relaxed_in": "r²SCAN", "starting_structure": "a calculated one from the Alexandria database"}, "values": {"host_band_gap_eV": 2.81, "stable_charges": [1, 0], "further_charges_may_be_stable": true, "transition_levels": [{"charges": "+1/0", "above_valence_band_eV": 2.78, "below_conduction_band_eV": 0.03, "kind": "shallow donor"}]}, "ground_state": {"method": "r²SCAN", "program": "our DFT code", "energy_above_hull_meV_per_atom": 26, "magnetic_order": "none"}, "notes_on_the_results": {"notes": ["VASP then ran HSE06 on four of the defect's structures and on the perfect cell, with the atoms held. Those are the states that were stable in r²SCAN or might become so, and the hybrid hasn't tested any other charge. The valence-band top is the perfect cell's highest level, moved by r²SCAN's step from its k-point to the true top, and the gap of 2.8 eV is HSE06's by our DFT code.", "As the Fermi level rises through the gap, the defect's charge goes from +1 to 0. (+1/0) is shallow: no deeper state of its electron was found, and a hydrogen-like model with a calculated band mass of 0.2 free-electron masses binds it by roughly 0.032 eV. No negative state was found to be stable in the gap (but no starting structure put a second electron into the first one's distortion).", "Counting from the valence-band top, the study from r²SCAN's energies, in the same gap, has (+1/0) at 2.68 eV. That study's energy at a charge of 0 isn't plain r²SCAN's, whose self-interaction tends to spread a carrier. The trapped electron's energy is taken from its orbital, as calculated in the same structure without that carrier. Not all of that study's levels are settled.", "At a charge of +1, it has 4 Se at 2.67 to 2.75 Å, where Cd had 4 Se at 2.65 Å, and lies 0.3 Å off the site.", "A shallow level's depth isn't the hybrid's own, since the model takes its mass and permittivity from the study in r²SCAN. HSE06 often makes so wide a gap too narrow, by a few tenths of an eV or, in the widest, by over 2 eV, so levels may lie further from one edge or both than is given, and one just inside the true gap may be missed."]}, "run_times": {"this_property": ["Our DFT code, r²SCAN single point (16 atoms, 36 k-points): 16 s on 4 vCPUs (AMD EPYC).", "Our DFT code, HSE06 single point (16 atoms, 36 k-points): 1.8 min on 16 vCPUs (AMD EPYC).", "Our DFT code, r²SCAN single point with band energies (16 atoms, 54 k-points, bands at 4 k-points): 22 s on 4 vCPUs (AMD EPYC).", "Our DFT code, r²SCAN DFPT Γ-point phonons, permittivity and Born charges with their ground state (16 atoms, 48 k-points, further k-points of its own for the field's response): 2.9 min on 16 vCPUs (AMD EPYC).", "pydefect, finite-size charge corrections, 21 runs: 2 to 4 s each on 4 vCPUs (AMD EPYC), summing to 48 s.", "Its runs, timed or not, include those on the perfect crystal, and the semilocal search for the defect's structures."]}}